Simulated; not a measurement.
{"formula": "BaNd2CoS5", "space_group": "I4/mcm", "property": "electronic permittivity and Born charges", "method": {"name": "HSE06 perturbation theory, with the ions held, on the structure from r²SCAN, in its magnetic order", "program": "our DFT code", "known_error": "In our tests of HSE06 on 15 magnetic insulators, beside four in which it gave no value or didn't finish, the electronic permittivity was typically 6% from the measured one, and no crystal's mean error was much over 10%, except in two compounds of Eu, whose values were 20 and 51% too high, but no tested crystal had 4f in the core."}, "notes": ["The indices and the reflectance, at normal incidence, hold well below the gap and above the vibrations, and the polarisability is by Clausius and Mossotti's relation. A single permittivity is a mean over directions, and the single index and the reflectance follow from the mean electronic permittivity. The principal indices are listed lowest first, and the birefringence is their spread.", "Tensors have x along a and y in the plane of a and b, and a Born tensor is that of the atom at its site's listed position, with a row for each direction of the field. An element's sites are numbered in the structure's order.", "The structure's stability wasn't tested in HSE06.", "The remaining notes are on the crystal's structure and ground state.", "Nd is calculated as trivalent, with its 4f electrons held in the core, so their moment and levels are left out. Its PAW file is pslibrary's, regenerated with an added f projector that was set by agreement with VASP.", "r²SCAN can choose the wrong magnetic order, or give one to a crystal that really has none."], "caution": "Some of these results are doubtful; see the notes after them.", "structure": {"cell": {"a": 7.869, "c": 13.562}, "sites": [["Ba", "4a", 0, 0, 0.25], ["Nd", "8h", 0.163, 0.663, 0], ["Co", "4b", 0, 0.5, 0.25], ["S", "4c", 0, 0, 0], ["S", "16l", 0.1464, 0.6464, 0.3647]], "relaxed_in": "r²SCAN", "starting_structure": "a measured one from the Crystallography Open Database"}, "values": {"electronic_permittivity": 6.45, "refractive_index": 2.54, "principal_refractive_indices": [2.531, 2.531, 2.555], "birefringence": 0.025, "reflectance_below_the_gap": 0.189, "electronic_polarisability_Å3_per_formula_unit": 32.3, "electronic_permittivity_tensor": [[6.4, 0, 0], [0, 6.4, 0], [0, 0, 6.53]], "born_charges_e": [{"site": "Ba", "mean": 2.95, "tensor": [[2.81, 0, 0], [0, 2.81, 0], [0, 0, 3.24]]}, {"site": "Nd", "mean": 4.07, "tensor": [[4.36, 0.33, 0], [0.33, 4.36, 0], [0, 0, 3.49]]}, {"site": "Co", "mean": 1.77, "tensor": [[1.26, 0, 0], [0, 1.26, 0], [0, 0, 2.78]]}, {"site": "S1", "mean": -2.77, "tensor": [[-3.23, 0.38, 0], [-0.38, -3.23, 0], [0, 0, -1.85]]}, {"site": "S2", "mean": -2.52, "tensor": [[-2.39, -0.24, -0.26], [-0.24, -2.39, -0.26], [-0.3, -0.3, -2.79]]}]}, "ground_state": {"method": "r²SCAN", "program": "our DFT code", "energy_above_hull_meV_per_atom": 5, "magnetic_order_without_4f_moments": "antiferromagnetic"}, "notes_on_the_results": {"notes": ["Where the gap without exact exchange is narrow or closed, as it is here, HSE06's electronic permittivity can be far off.", "The remaining notes are on the crystal's structure and ground state.", "Without a U, the gap in r²SCAN of a compound with moments on an open d shell can be several times too narrow."]}, "run_times": {"this_property": ["Our DFT code, HSE06 single point (18 atoms, 3×3×3 k-mesh, spin-polarised): 4.8 min on 16 vCPUs (Intel Xeon).", "Our DFT code, HSE06 DFPT permittivity and Born charges with their ground state (18 atoms, 3×3×3 k-mesh, spin-polarised): 64 min on 32 vCPUs (Intel Xeon).", "Together these used 35 vCPU-hours."]}}